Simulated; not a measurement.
{"formula": "C11H12O4", "space_group": "P-1", "property": "refractive index and optical absorption", "method": {"name": "r²SCAN+rVV10 by independent particles, moved to HSE06's gap, without excitons, local fields, phonons or spin–orbit coupling", "program": "dft", "known_error": "In our tests on three crystals of molecules or rare-gas atoms the refractive index was 6 to 9% too high, partly because their relaxed cells are denser than the measured ones."}, "notes": ["Local fields, which are strong in a molecule or a molecular ion, would lower the index most along its bonds, and can halve the birefringence, though they hardly changed a carbonate's.", "The onsets rest on HSE06's gap, which is too narrow in such crystals, and leave out excitons, which lower a real edge and so take back much of that error, or reverse it. In our two tests, that gap lay 0.3 and 0.4 eV above the measured edge of absorption.", "Coordinates of k are in the reciprocal axes of the conventional cell.", "The remaining notes are on the crystal's structure and ground state.", "In a crystal of molecules, the gap in r²SCAN+rVV10 was typically 35 to 45% narrower than by G₀W₀ in our tests."], "caution": "Some of these results are doubtful; see the notes after them.", "structure": {"cell": {"a": 6.976, "b": 8.749, "c": 9.176, "alpha": 110.34, "beta": 102.66, "gamma": 107.22}, "sites": [["C", "2i", 0.0458, 0.4438, 0.1997], ["C", "2i", 0.0623, 0.7967, 0.0875], ["C", "2i", 0.1168, 0.6753, 0.9586], ["C", "2i", 0.2107, 0.4527, 0.7101], ["C", "2i", 0.2307, 0.3271, 0.5632], ["C", "2i", 0.2651, 0.9421, 0.2315], ["C", "2i", 0.3186, 0.674, 0.9886], ["C", "2i", 0.3671, 0.5615, 0.8612], ["C", "2i", 0.3826, 0.8304, 0.6757], ["C", "2i", 0.3892, 0.0966, 0.2], ["C", "2i", 0.4403, 0.8805, 0.2798], ["H", "2i", 0.0303, 0.1436, 0.969], ["H", "2i", 0.0453, 0.2797, 0.8683], ["H", "2i", 0.1239, 0.1901, 0.5291], ["H", "2i", 0.1836, 0.3552, 0.4567], ["H", "2i", 0.2279, 0.9943, 0.3436], ["H", "2i", 0.2589, 0.8036, 0.7296], ["H", "2i", 0.3237, 0.1977, 0.22], ["H", "2i", 0.3446, 0.7106, 0.5639], ["H", "2i", 0.3965, 0.3413, 0.5908], ["H", "2i", 0.3843, 0.0463, 0.0714], ["H", "2i", 0.4107, 0.7977, 0.3446], ["H", "2i", 0.5271, 0.5645, 0.883], ["O", "2i", 0.0098, 0.4482, 0.6799], ["O", "2i", 0.2336, 0.4624, 0.2437], ["O", "2i", 0.3734, 0.9679, 0.6227], ["O", "2i", 0.4819, 0.7777, 0.1341]], "relaxed_in": "r²SCAN+rVV10", "starting_structure": "a measured one from the Crystallography Open Database"}, "values": {"refractive_index_at_long_wavelengths": 1.7, "electronic_permittivity": 2.88, "refractive_index_at_589_nm": 1.73, "refractive_index_at_589_nm_by_polarisation": {"at 30° from b": 1.55, "at 51° from c": 1.79, "at 37° from a": 1.85}, "birefringence_at_long_wavelengths": 0.259, "birefringence_at_589_nm": 0.295, "abbe_number": 25, "onset_of_direct_absorption_at_1_per_μm_eV": 4.3, "onset_above_band_gap_eV": 0.06, "onset_of_direct_absorption_at_10_per_μm_eV": 4.3, "direct_absorption_at_589_nm_per_μm": 0, "efficiency_of_an_ideal_solar_cell_0.5_μm_thick_by_direct_absorption_percent": 0.0}, "ground_state": {"method": "r²SCAN+rVV10", "program": "dft", "energy_above_hull_meV_per_atom": 205, "magnetic_order": "none"}, "notes_on_the_results": {"notes": ["Every transition is moved up by 0.80 eV, which makes the least direct gap 4.30 eV, as in HSE06. The band gap in HSE06 is 4.24 eV, and without phonons nothing is absorbed between the two.", "The transition across r²SCAN+rVV10's least direct gap, at a point near k = (0.08, −0.35, 0.37), is weak: its Kane energy 2|p|²/m is 0.76 eV, as a mean over polarisations. The first transition at that point whose mean Kane energy is 1 eV or more lies 1.23 eV higher. But absorption is strong just above that gap, so the transition across the least direct gap doesn't describe the edge.", "Some polarisation reaches 1 per μm at 4.30 eV, but from 4.97 to 5.34 eV none does, and only at 6.64 eV do they all. The first polarisation lies at 24° from a and the last at 33° from c, 83° apart. In between, the strongest absorption falls back to 0.00 per μm, at 5.03 eV.", "Up to 11 eV, the mean ε₂, smoothed by 0.1 eV, has peaks of 2.1 at 4.4 eV, 4.6 at 5.7 eV, 0.59 at 7.5 eV and 1.4 at 8.9 eV.", "A weaker band lies below the main absorption, and the onset at 1 per μm may be either's."]}, "run_times": {"this_property": ["HSE06 single point with band energies (54 atoms, 12 k-points, bands at 5 k-points): 15 s on 16 vCPUs (AMD EPYC).", "r²SCAN+rVV10 single point with independent-particle optics (54 atoms, 36 k-points, 201 bands, k·p interpolation between the k-points): 20 s on 16 vCPUs (AMD EPYC).", "r²SCAN+rVV10 single point with independent-particle optics (54 atoms, 36 k-points, 1 k-point for the optics, 78 empty bands): 12 s on 16 vCPUs (AMD EPYC).", "Together these used 13 vCPU-minutes."]}}